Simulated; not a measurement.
{"series": "Ti on C's site in diamond, at each charge, as a scatterer of heat", "what_changes": "the charge", "about": "These values are gathered from the members' own records, and the series may have further members that aren't given here. A pair of members is compared in the methods that have both. The methods disagree on it if two put it in opposite orders, each by more than any stated margin, and it's otherwise too close to tell if one is within that margin. Signs are counted likewise. A percentage is null where the mean size is within the margin. Agreement between methods doesn't show that they're right.", "quantities": [{"quantity": "the thermal resistivity that 1e20 defects per cm³ add at 300 K, in m K/kW", "methods_and_checks": ["Each value is from VASP's force constants in that method, our T-matrix for one defect, and phono3py's Boltzmann equation, with our own sum over the three lowest branches. HSE06 and PBEsol take part of their force constants from r²SCAN, so the three aren't independent. Scattering by free carriers is left out, and for dopants that give them the measured added resistivity is typically four times r²SCAN's. For other impurities r²SCAN's is typically off by a factor of 1.6, either way. Both missed our pass mark of 1.5. Defects nearly always lower the conductivity, so the tally of signs says little here."], "members": [{"member": "a charge of 0", "r²SCAN": 1.56, "HSE06": 1.38, "PBEsol": 1.49}, {"member": "a charge of −1", "note": "It's rough in r²SCAN, for a reason that its own record gives.", "r²SCAN": 1.84}]}, {"quantity": "the fall in the conductivity, as a mean over directions, at 300 K with 1e20 defects per cm³, in per cent", "methods_and_checks": ["Each value is from VASP's force constants in that method, our T-matrix for one defect, and phono3py's Boltzmann equation, with our own sum over the three lowest branches. HSE06 and PBEsol take part of their force constants from r²SCAN, so the three aren't independent. Scattering by free carriers is left out, and for dopants that give them the measured added resistivity is typically four times r²SCAN's. For other impurities r²SCAN's is typically off by a factor of 1.6, either way. Both missed our pass mark of 1.5. Defects nearly always lower the conductivity, so the tally of signs says little here."], "members": [{"member": "a charge of 0", "r²SCAN": 77.8, "HSE06": 77.7, "PBEsol": 76.8}, {"member": "a charge of −1", "note": "It's rough in r²SCAN, for a reason that its own record gives.", "r²SCAN": 80.6}]}, {"quantity": "the guest's mean stiffness against being moved alone, as a change in per cent from that of the atom that it replaces", "methods_and_checks": ["Each value is from VASP's force constants in that method, our T-matrix for one defect, and phono3py's Boltzmann equation, with our own sum over the three lowest branches. HSE06 and PBEsol take part of their force constants from r²SCAN, so the three aren't independent. Scattering by free carriers is left out, and for dopants that give them the measured added resistivity is typically four times r²SCAN's. For other impurities r²SCAN's is typically off by a factor of 1.6, either way. Both missed our pass mark of 1.5."], "members": [{"member": "a charge of 0", "r²SCAN": -1.0, "HSE06": -4.0, "PBEsol": 0.0}, {"member": "a charge of −1", "note": "It's rough in r²SCAN, for a reason that its own record gives.", "r²SCAN": -26.0}]}]}